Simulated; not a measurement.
{"formula": "CsMnCl4", "space_group": "C2/m", "property": "effective masses", "method": {"name": "r²SCAN+U+rVV10 without spin–orbit coupling or phonons, as the bare bands' conductivity masses, averaged over each edge's carriers at 300 K", "program": "The DFT code and BoltzTraP2 26.3.1"}, "notes": ["A carrier's mass is the harmonic mean over directions.", "The distance to the next band is the least at one k-point, among the states within 0.1 eV of the edge.", "The masses are averaged over magnetic domains.", "The moments are held in their order, which a real crystal may have lost at 300 K. Another order, even of nearly the same energy, can halve or double a heavy mass.", "Values are capped at 50 mₑ. A heavier mass is only rough, and the interpolation's noise can make it far too light.", "These masses can depend strongly on the U, and with the same U two codes differed by a quarter in one of our tests. Real carriers in such a crystal may hop as small polarons, which are left out.", "The remaining notes are on the crystal's structure and ground state.", "In our tests on five chlorides and bromides, the gap in r²SCAN with a U was up to 1.5 eV too narrow.", "r²SCAN+U+rVV10 can choose the wrong magnetic order, or give one to a crystal that really has none."], "caution": "Some of these results are doubtful; see the notes after them.", "structure": {"cell": {"a": 12.384, "b": 6.802, "c": 9.014, "beta": 110.59}, "sites": [["Cs", "4i", 0.172, 0, 0.7472], ["Mn", "4i", 0.489, 0, 0.7974], ["Cl", "4g", 0, 0.2693, 0], ["Cl", "4i", 0.3137, 0, 0.1667], ["Cl", "8j", 0.0948, 0.2641, 0.377]], "relaxed_in": "r²SCAN+U+rVV10 (U = 1.7 eV on Mn)", "starting_structure": "a calculated one from the Alexandria database"}, "values": {"electron_mass_mₑ": 13, "electron_masses_by_direction_mₑ": {"along b": 5.7, "at 18° from the normal to the ab plane": 21, "at 18° from a": "over 50"}, "electron_density_of_states_mass_mₑ": 11, "effective_density_of_conduction_states_at_300_K_per_cm3": 9.3e+20, "distance_to_the_next_conduction_band_of_its_spin_eV": 0.02, "hole_mass_mₑ": 8.8, "hole_masses_by_direction_mₑ": {"at 7° from a": 4.2, "along b": 15, "at 7° from the normal to the ab plane": 27}, "hole_density_of_states_mass_mₑ": 8.0, "effective_density_of_valence_states_at_300_K_per_cm3": 5.7e+20, "distance_to_the_next_valence_band_of_its_spin_eV": 0.02}, "ground_state": {"method": "r²SCAN+U+rVV10", "program": "dft", "energy_above_hull_meV_per_atom": 91, "magnetic_order": "antiferromagnetic"}, "notes_on_the_results": {"notes": ["Electrons: 5.67 mₑ along b, 20.8 at 18° from the normal to the ab plane and 460 at 18° from a, with a harmonic mean of 13.2. Their density-of-states mass, with all bands and valleys, is 11.1 mₑ. At the edge's own wavevector, the next band of its spin lies 0.15 eV higher. Among the states within 0.1 eV of the edge, that vertical distance falls to about 0.02 eV.", "The gap of these bands, 1.04 eV, is well under HSE06's, 2.17, but HSE06 can overstate the gaps of such compounds, so either may be the nearer.", "The magnetic cell is twice as large as the crystal's primitive cell. That folds the bands, so the next band can be the same one, brought from another wavevector.", "A check of the slopes at some points suggests that the interpolation makes the electrons about 8% too heavy.", "The remaining notes are on the crystal's structure and ground state.", "Another structure of this formula, one built by analogy with a form of CsFeCl₄, in space group Pnma, lies 18 meV per atom below the crystal."], "on_the_method": {"known_error": "We have no test on magnets or on bands as narrow as its electrons' and holes', whose masses depend strongly on the functional and the U, and whose real carriers often hop as small polarons."}}, "run_times": {"this_property": ["r²SCAN+U+rVV10 single point with band energies, 4 runs (24 atoms, 64 k-points, spin-polarised): from 80 s (bands at 46 k-points) to 3.0 min (bands at 320 k-points) on 16 vCPUs, summing to 9.2 min.", "BoltzTraP2, band interpolation and Boltzmann transport (24 atoms, 16 bands, 280 irreducible k-points): 5 s on 4 vCPUs (Intel Xeon).", "Together these used 2.5 vCPU-hours."]}}